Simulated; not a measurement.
{"formula": "ZrVMo", "space_group": "Imma", "property": "optical response and colour of a metal", "method": {"name": "r²SCAN", "program": "dft", "known_error": "In our tests on 21 metals, its reflectance near 633 nm missed the measured one by 4 percentage points in the median, but by 19 to 28 in copper, TiN and AuAl₂, and in an earlier test by 38 in VN."}, "notes": ["The spectrum is that of independent particles, without local fields or spin–orbit coupling. The free electrons' damping isn't calculated, but taken as 0.1 eV. The transitions between bands are smeared by 0.1 eV, and their lifetimes, which would smooth peaks and dips, are left out.", "A reflectance is a flat surface's at normal incidence, and the colour is that of its mirror reflection in daylight. They and ε are means over polarisations. The film is free-standing and has that mean ε, and the sunlight is AM1.5G. The sphere is far smaller than the wavelength, and a value for a range is a mean over photon energy.", "These are the figures of the magnetic order that is given, and can change much with that order. The plasma energy and colour can be far off if the moments are false.", "The lowest plasmon is taken as the first energy at which ε₁ rises through zero with an ε₂ under 2, or under 5 if that zero is sharp. The strongest peak of energy loss can lie far higher. Over 8 eV ε₁ often grazes zero, so the plasmon can be many eV wide, and another zero could have counted. Its energy hasn't been tested against measurement."], "caution": "The crystal's structure or ground state is in some doubt; see the notes after the results.", "structure": {"cell": {"a": 5.215, "b": 5.374, "c": 7.436}, "sites": [["Zr", "4e", 0, 0.25, 0.6248], ["V", "4a", 0, 0, 0], ["Mo", "4c", 0.25, 0.25, 0.25]], "relaxed_in": "r²SCAN", "starting_structure": "a calculated one from the Materials Project"}, "values": {"unscreened_plasma_energy_of_free_electrons_eV": 4.21, "least_unscreened_plasma_energy_over_polarisations_eV": 3.57, "polarisation_of_plasmon_and_onset": "along a", "lowest_plasmon_eV": 10.33, "interband_onset_eV": null, "reflectance_percent": {"450 nm": 61, "550 nm": 64, "633 nm": 64, "650 nm": 64}, "permittivity_at_633_nm": {"ε1": -1.7, "ε2": 39}, "interband_ε2": {"0.5 eV": 85, "0.75 eV": 52, "1 eV": 39, "1.25 eV": 39, "1.5 eV": 43, "2 eV": 38, "3 eV": 21, "5 eV": 12}, "plasmonic_quality_−ε1/ε2_at_633_nm": 0.05, "colour_CIELAB": {"L*": 84, "a*": 0, "b*": 2, "C*": 2}, "sunlight_absorbed_by_an_opaque_piece_percent": 36, "daylight_through_a_10_nm_film_percent": 12, "width_of_hyperbolic_range_eV": 0.0, "absorption_of_a_small_sphere_in_water_um2_per_um3": {"400 to 700 nm": 9.7, "700 to 1350 nm": 3.3}, "mean_interband_ε2_from_800_to_2500_nm": 48}, "ground_state": {"method": "r²SCAN", "program": "dft", "energy_above_hull_meV_per_atom": 0, "magnetic_order": "antiferromagnetic"}, "notes_on_the_results": {"notes": ["The free electrons' plasma energy is 4.21 eV (5.2 along a, 3.6 along b and 3.7 along c). The plasmon is given for light polarised along a, where the crystal conducts best. That polarisation's ε₁ first rises through zero at 1.18 eV, but with an ε₂ of 39 that is too damped to count as a plasmon. The lowest zero that is sharp, or has little loss, is the plasmon at 10.33 eV.", "For light polarised along a, the ε₂ of the transitions between bands is already over 1 at 0.3 eV, the lowest energy that is looked at, so no onset is given. A clear window, in which it stays under 1 just above the plasmon, is looked for only where the plasmon lies under 5 eV.", "At 633 nm, by axis, ε is −4.8 + 40i along a, −1.9 + 34i along b and 1.5 + 43i along c. Depending on the polarisation, it reflects 66% along a, 63% along b and 65% along c, a contrast of 3 points.", "The absorption of a small sphere of it in water has no strong, clear peak between 0.5 and 5 eV, but rises to 43 μm² per μm³ by 5 eV. The sphere's plasmon needs ε₁ near −3.5 and a small ε₂.", "From 0.86 eV to 1.18 eV, ε₁ is negative for one polarisation and positive for another, and that is the widest of several such stretches. But to count as hyperbolic it has to be larger in size than ε₂ in both, and no such range is 0.05 eV wide. Within that stretch it comes nearest at 1.05 eV, where ε is −8.2 + 41i along a, 7.1 + 37i along b and 6.7 + 39i along c.", "The remaining notes are on the crystal's structure and ground state.", "DFT often gives a metal weak moments that the real one lacks, so this one's may not be real."]}, "run_times": {"this_property": ["r²SCAN single point with independent-particle optics (6 atoms, 10×10×10 k-mesh, 62 empty bands, spin-polarised): 22 min on 16 vCPUs (AMD EPYC)."]}}